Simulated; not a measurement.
{"series": "Core levels of the products of the adsorption of the methylaluminium chlorides on α-cristobalite SiO₂(101) with 4.9 Cl per nm²", "what_changes": "the number of Cl", "about": "These values are gathered from the members' own records, and the series may have further members that aren't given here. A pair of members is compared in the methods that have both. The methods disagree on it if two put it in opposite orders, each by more than any stated margin, and it's otherwise too close to tell if one is within that margin. Signs are counted likewise. A percentage is null where the mean size is within the margin. Agreement between methods doesn't show that they're right.", "quantities": [{"quantity": "Al 2p3/2 binding energy from the clean face's vacuum level, in eV", "methods_and_checks": ["Plane-wave PAW DFT in VASP 6.6.1, as the difference of total energies with and without a core hole, corrected on a surface for the hole's periodic images. Each functional takes the same structure, which r²SCAN+rVV10 in our DFT code relaxed, mostly from a learned potential's proposal. Each element's binding energies are tied to one measured line, so the functionals' agreement on their size shows little, and it's their changes between members that test them. The runs have a frozen core, and on our test molecules r²SCAN's 2p shifts of Al, Si, P and S were on average 6 to 7% larger than all-electron PySCF's, by up to 0.6 eV, and some metals' were off by as large a share or more. A small shift whose initial- and final-state parts nearly cancel can be off by a larger one. A member with unlike atoms of an element gives the sort that its note names. Unless the quantity names an element, that atom can be of another element from one member to the next, as the one that binds comes first. Outside metals each face has its own zero, its vacuum level, so a change of binding energy between faces includes that of their potentials, and spectra wouldn't show it as it stands. Members can differ in their site and coverage, and their own records have the known errors."], "members": [{"member": "AlMe3", "note": "2p3/2 of Al in C2H6Al, bonded to 2 C, and to Cl of the surface; its sort is unchecked against measurements", "r²SCAN": 79.37, "HSE06": 79.34, "PBEsol": 79.21}, {"member": "AlMe2Cl", "note": "2p3/2 of Al in CH3AlCl, bonded to C and Cl, and to 2 Cl of the surface; its sort is unchecked against measurements", "r²SCAN": 80.25, "HSE06": 80.23, "PBEsol": 80.02}], "agreement": {"margin": 0.1, "all methods": {"on_each_member's_sign": {"agree": 2, "disagree": 0}, "on_each_pair's_order": {"agree": 1, "disagree": 0}}, "HSE06 against r²SCAN": {"on_each_member's_sign": {"agree": 2, "disagree": 0}, "on_each_pair's_order": {"agree": 1, "disagree": 0}, "mean_difference": -0.025, "mean_absolute_difference_as_percent_of_the_mean_size": 0.0, "mean_absolute_difference_in_changes_between_members_as_percent_of_their_mean_size": 1.1}, "PBEsol against r²SCAN": {"on_each_member's_sign": {"agree": 2, "disagree": 0}, "on_each_pair's_order": {"agree": 1, "disagree": 0}, "mean_difference": -0.195, "mean_absolute_difference_as_percent_of_the_mean_size": 0.2, "mean_absolute_difference_in_changes_between_members_as_percent_of_their_mean_size": 8.0}}}, {"quantity": "shift of the named atom's line from the free molecule's, in eV", "methods_and_checks": ["Plane-wave PAW DFT in VASP 6.6.1, as the difference of total energies with and without a core hole, corrected on a surface for the hole's periodic images. Each functional takes the same structure, which r²SCAN+rVV10 in our DFT code relaxed, mostly from a learned potential's proposal. Each element's binding energies are tied to one measured line, so the functionals' agreement on their size shows little, and it's their changes between members that test them. The runs have a frozen core, and on our test molecules r²SCAN's 2p shifts of Al, Si, P and S were on average 6 to 7% larger than all-electron PySCF's, by up to 0.6 eV, and some metals' were off by as large a share or more. A small shift whose initial- and final-state parts nearly cancel can be off by a larger one. A member with unlike atoms of an element gives the sort that its note names. Unless the quantity names an element, that atom can be of another element from one member to the next, as the one that binds comes first. Outside metals each face has its own zero, its vacuum level, so a change of binding energy between faces includes that of their potentials, and spectra wouldn't show it as it stands. Members can differ in their site and coverage, and their own records have the known errors."], "members": [{"member": "AlMe3", "note": "2p3/2 of Al in C2H6Al, bonded to 2 C, and to Cl of the surface; counted from free AlMe3's Al bonded to 3 C; its sort is unchecked against measurements", "r²SCAN": 0.03, "HSE06": 0.04, "PBEsol": -0.11}, {"member": "AlMe2Cl", "note": "2p3/2 of Al in CH3AlCl, bonded to C and Cl, and to 2 Cl of the surface; counted from free AlMe2Cl's Al bonded to 2 C and Cl; its sort is unchecked against measurements", "r²SCAN": -0.2, "HSE06": -0.2, "PBEsol": -0.35}], "agreement": {"margin": 0.1, "all methods": {"on_each_member's_sign": {"agree": 1, "disagree": 0, "too_close_to_tell": 1}, "on_each_pair's_order": {"agree": 1, "disagree": 0}}, "HSE06 against r²SCAN": {"on_each_member's_sign": {"agree": 1, "disagree": 0, "too_close_to_tell": 1}, "on_each_pair's_order": {"agree": 1, "disagree": 0}, "mean_difference": 0.005, "mean_absolute_difference_as_percent_of_the_mean_size": 4.3, "mean_absolute_difference_in_changes_between_members_as_percent_of_their_mean_size": 4.3}, "PBEsol against r²SCAN": {"on_each_member's_sign": {"agree": 1, "disagree": 0, "too_close_to_tell": 1}, "on_each_pair's_order": {"agree": 1, "disagree": 0}, "mean_difference": -0.145, "mean_absolute_difference_as_percent_of_the_mean_size": 126.1, "mean_absolute_difference_in_changes_between_members_as_percent_of_their_mean_size": 4.3}}}, {"quantity": "C 1s binding energy from the clean face's vacuum level, in eV", "methods_and_checks": ["Plane-wave PAW DFT in VASP 6.6.1, as the difference of total energies with and without a core hole, corrected on a surface for the hole's periodic images. Each functional takes the same structure, which r²SCAN+rVV10 in our DFT code relaxed, mostly from a learned potential's proposal. Each element's binding energies are tied to one measured line, so the functionals' agreement on their size shows little, and it's their changes between members that test them. The runs have a frozen core, and on our test molecules r²SCAN's 2p shifts of Al, Si, P and S were on average 6 to 7% larger than all-electron PySCF's, by up to 0.6 eV, and some metals' were off by as large a share or more. A small shift whose initial- and final-state parts nearly cancel can be off by a larger one. A member with unlike atoms of an element gives the sort that its note names. Unless the quantity names an element, that atom can be of another element from one member to the next, as the one that binds comes first. Outside metals each face has its own zero, its vacuum level, so a change of binding energy between faces includes that of their potentials, and spectra wouldn't show it as it stands. Members can differ in their site and coverage, and their own records have the known errors."], "members": [{"member": "AlMe3", "note": "1s of C in CH3, bonded to 3 H, and to Si of the surface; its sort is unchecked against measurements", "r²SCAN": 289.68, "HSE06": 289.71, "PBEsol": 289.68}, {"member": "AlMe2Cl", "note": "1s of C in CH3, bonded to 3 H, and to Si of the surface; its sort is unchecked against measurements", "r²SCAN": 289.69, "HSE06": 289.73, "PBEsol": 289.69}], "agreement": {"margin": 0.1, "all methods": {"on_each_member's_sign": {"agree": 2, "disagree": 0}, "on_each_pair's_order": {"agree": 0, "disagree": 0, "too_close_to_tell": 1}}, "HSE06 against r²SCAN": {"on_each_member's_sign": {"agree": 2, "disagree": 0}, "on_each_pair's_order": {"agree": 0, "disagree": 0, "too_close_to_tell": 1}, "mean_difference": 0.035, "mean_absolute_difference_as_percent_of_the_mean_size": 0.0, "mean_absolute_difference_in_changes_between_members_as_percent_of_their_mean_size": null}, "PBEsol against r²SCAN": {"on_each_member's_sign": {"agree": 2, "disagree": 0}, "on_each_pair's_order": {"agree": 0, "disagree": 0, "too_close_to_tell": 1}, "mean_difference": 0.0, "mean_absolute_difference_as_percent_of_the_mean_size": 0.0, "mean_absolute_difference_in_changes_between_members_as_percent_of_their_mean_size": null}}}, {"quantity": "shift from the substrate's own line, of a surface atom that the species has changed, in eV", "methods_and_checks": ["Plane-wave PAW DFT in VASP 6.6.1, as the difference of total energies with and without a core hole, corrected on a surface for the hole's periodic images. Each functional takes the same structure, which r²SCAN+rVV10 in our DFT code relaxed, mostly from a learned potential's proposal. Each element's binding energies are tied to one measured line, so the functionals' agreement on their size shows little, and it's their changes between members that test them. The runs have a frozen core, and on our test molecules r²SCAN's 2p shifts of Al, Si, P and S were on average 6 to 7% larger than all-electron PySCF's, by up to 0.6 eV, and some metals' were off by as large a share or more. A small shift whose initial- and final-state parts nearly cancel can be off by a larger one. A member with unlike atoms of an element gives the sort that its note names. Unless the quantity names an element, that atom can be of another element from one member to the next, as the one that binds comes first. Outside metals each face has its own zero, its vacuum level, so a change of binding energy between faces includes that of their potentials, and spectra wouldn't show it as it stands. Members can differ in their site and coverage, and their own records have the known errors."], "members": [{"member": "AlMe3", "note": "2p3/2 of surface Si bonded to 3 O, and to C of the species; its sort is unchecked against measurements", "r²SCAN": -0.87, "HSE06": -0.87, "PBEsol": -0.81}, {"member": "AlMe2Cl", "note": "2p3/2 of surface Si bonded to 3 O, and to C of the species; its sort is unchecked against measurements", "r²SCAN": -0.84, "HSE06": -0.83, "PBEsol": -0.78}], "agreement": {"margin": 0.1, "all methods": {"on_each_member's_sign": {"agree": 2, "disagree": 0}, "on_each_pair's_order": {"agree": 0, "disagree": 0, "too_close_to_tell": 1}}, "HSE06 against r²SCAN": {"on_each_member's_sign": {"agree": 2, "disagree": 0}, "on_each_pair's_order": {"agree": 0, "disagree": 0, "too_close_to_tell": 1}, "mean_difference": 0.005, "mean_absolute_difference_as_percent_of_the_mean_size": 0.6, "mean_absolute_difference_in_changes_between_members_as_percent_of_their_mean_size": null}, "PBEsol against r²SCAN": {"on_each_member's_sign": {"agree": 2, "disagree": 0}, "on_each_pair's_order": {"agree": 0, "disagree": 0, "too_close_to_tell": 1}, "mean_difference": 0.06, "mean_absolute_difference_as_percent_of_the_mean_size": 7.0, "mean_absolute_difference_in_changes_between_members_as_percent_of_their_mean_size": null}}}]}